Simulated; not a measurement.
{"formula": "ZnTe", "space_group": "F-43m", "property": "barrier to an ion's migration", "of": {"ion": "Zn", "charge": 2, "mechanism": "interstitial", "path": "the easiest"}, "method": {"name": "r²SCAN+rVV10 in a supercell, on paths from nudged elastic bands in the learned potential PET-MAD", "program": "The DFT code, with UPET 0.3.1 and ASE 3.30 for the paths", "known_error": "For insulators' own interstitials we have compared only four barriers with measurements, and plain r²SCAN was 0.2 to 0.4 eV too low for F in three fluorites, and 0.06 for Ag in AgBr."}, "notes": ["The barrier is the least energy, above the lowest form of one isolated interstitial, at which the hops that were found join into an endless path. The energy to make the interstitial, its binding to other defects, and zero-point motion are left out.", "The supercell has 54 atoms and repeats every 12.9 Å, with the crystal's lattice held. The interstitial is made by adding Zn²⁺, against a uniform background charge, so no polaron goes with it.", "The potential's own values and the hops' lengths come from structures that the learned potential PET-MAD relaxed and DFT didn't. The potential was trained on r²SCAN, and has no notion of charge.", "Within one search, any second potential only recalculates the energies, with no atom moved, and its figures aren't given here.", "The search follows a limited number of forms and hops, and can miss a lower path.", "Fixed settings of the search for hops, unless a run says otherwise: BFGS relaxes the defect's forms to 0.015 eV/Å or for 150 steps, whichever comes first. A band starts with 5 to 9 images between its ends, and has springs of 1 eV/Å² and the improved tangent. FIRE moves it to 0.3 eV/Å or for 25 steps, and then, with its top image climbing and looser limits for the others, to 0.04 eV/Å or for 80 steps. A band that passes a resting place is split there. A top image that hasn't settled is then moved on its own, by BFGS. A hop is given up if its ends relax to other places, if over 0.12 eV/Å is left on its top image, or if an atom jumps over 2.2 Å between images. In a larger cell BFGS relaxes each form and saddle to 0.01 eV/Å or for 110 steps, with a saddle kept from moving along its band. Any band still running 120 minutes into the search is stopped, and so is any relaxation at 180 minutes.", "Fixed settings of DFT's correction of a hop: it takes up to 10 quasi-Newton steps, which start from the potential's force constants and move no atom over 0.2 Å. They end once the next is predicted to change the energy by under 0.02 eV, or 0.06 after the last that is allowed, and that change is added. A saddle whose first forces reach 0.15 eV/Å (rms) is also tested by a step off it.", "The values leave out spin–orbit coupling.", "The remaining notes are on the crystal's structure and ground state.", "The gap in r²SCAN+rVV10 is typically 20 to 30% too narrow, by our tests.", "With spin–orbit coupling a gap in r²SCAN+rVV10 is usually too narrow, so it needn't be nearer the real one than the gap without."], "caution": "Some of these results are doubtful; see the notes after them.", "structure": {"cell": {"a": 6.082}, "sites": [["Zn", "4a", 0, 0, 0], ["Te", "4c", 0.25, 0.25, 0.25]], "relaxed_in": "r²SCAN+rVV10", "starting_structure": "a measured one from the Crystallography Open Database"}, "values": {"barrier_eV": 0.32, "path_crosses_the_crystal": "in all three directions", "hops_calculated_in_DFT": [{"between": "form B and form A", "length_Å": 2.62, "direction": "along ⟨111⟩", "saddle_above_the_lowest_form_eV": 0.32}], "energy_above_the_lowest_form_eV": {"form B": 0.0, "form A": 0.32}, "by_the_learned_potential_alone": {"barrier_without_size_correction_eV": null, "energies_along_the_limiting_hop_without_size_correction_eV": [0.0, 0.1, 0.31, 0.37, 0.28, 0.12, 0.0], "limiting_hop_bows_by_Å": 0.0}}, "ground_state": {"method": "r²SCAN+rVV10", "program": "dft", "energy_above_hull_meV_per_atom": 0, "magnetic_order": "none"}, "notes_on_the_results": {"notes": ["As the potential relaxes it in this supercell, without DFT, the interstitial can rest in several forms. Form A is at (0.25, 0.25, 0.75), with 6 Te at 3.08 to 3.11 Å and 4 Zn at 2.69 Å. Form B, which is as low, is at (0.00, 0.00, 0.50), with 4 Te at 2.68 Å and 6 Zn at 3.14 Å.", "The limiting hop runs uphill nearly all the way, so the barrier is the interstitial's own energy at its upper end, from which it has next to no barrier against falling back.", "The barrier isn't corrected for the strain between the defect and its periodic copies, which is often worth 0.1 eV. The potential's correction, from a cell of 324 atoms (22.4 Å), wasn't applied, since the potential is too far from r²SCAN+rVV10 here.", "Where the potential has the limiting hop's saddle, the moving Zn has 3 Te at 2.59 Å and 3 Zn at 2.69 to 2.79 Å (of the other atoms the nearest is Zn, at 3.87 Å). If its nearest Te at the saddle had stayed where they are in the perfect crystal, they would be 2.51 to 2.55 Å away.", "On the potential's interstitial and saddle, r²SCAN+rVV10 found forces of 0.12 eV/Å (rms). Relaxing them in r²SCAN+rVV10 moved atoms by up to 0.14 Å. That took 1 step for the interstitial and 1 step for the saddle.", "The potential's own barrier has no value, since the interstitial's forms shift against each other by 0.23 eV between supercells of 54 and 324 atoms. Taken as they stand, its energies give 0.37 eV in this supercell."]}, "run_times": {"this_property": ["The learned potential PET-MAD, relaxations and nudged elastic bands for an interstitial's hops (55 atoms, at least 2 paths, minima and saddles relaxed again with 325 atoms): 70 s on 16 vCPUs (AMD EPYC).", "The learned potential PET-MAD, finite-difference Hessian to precondition DFT's steps, 3 runs (55 atoms): 37 to 43 s each on 4 vCPUs (Intel Xeon), summing to 2.0 min.", "r²SCAN+rVV10 single point, 6 runs (55 atoms, 1 k-point, charged cell): 6.8 to 9.7 min each on 4 vCPUs (Intel Xeon), summing to 51 min.", "Together these used 3.8 vCPU-hours."]}}